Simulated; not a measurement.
{"formula": "Ba2CuTeO6", "space_group": "C2/m", "property": "the optical frequencies, with the atoms that move in each", "method": {"name": "lattice dynamics at Γ, starting from the crystal as relaxed in vdW-DF2", "program": "VASP 6.6.1", "run_in": "vdW-DF2", "as_run": ["VASP calculated the vibrations at Γ from displacements in vdW-DF2, for the relaxed crystal, in its magnetic order and averaged over that order's domains."], "in_general": "The harmonic frequencies at the zone centre of the primitive cell are calculated in the ground state's own method and magnetic order, for a metal or an insulator. They leave out the longitudinal shift, anharmonicity and the rest of the zone, so they can't show that a crystal is stable. Against 15 or more crystals' measurements, r²SCAN's and HSE06's highest frequency was typically 2 or 3% off, more if soft. Our DFT code gives the force constants, or VASP the forces on displaced atoms, from which our own scripts take them. The scripts impose the crystal's symmetry and the acoustic sum rule, and find the modes."}, "notes": ["VASP calculated the vibrations at Γ from displacements in vdW-DF2, for the relaxed crystal, in its magnetic order and averaged over that order's domains."], "structure": {"cell": {"a": 10.975, "b": 5.826, "c": 10.379, "beta": 105.15}, "sites": [["Ba", "4i", 0.1367, 0, 0.3982], ["Ba", "4i", 0.2785, 0, 0.8483], ["Cu", "4i", 0.4163, 0, 0.2096], ["Te", "2a", 0, 0, 0], ["Te", "2d", 0, 0.5, 0.5], ["O", "4i", 0.149, 0, 0.1531], ["O", "4i", 0.3598, 0, 0.5901], ["O", "8j", 0.0915, 0.2466, 0.9219], ["O", "8j", 0.0893, 0.2688, 0.6338]], "relaxed_in": "vdW-DF2", "starting_structure": "a calculated one from the Open Quantum Materials Database"}, "values": {"lowest_optical_vibration_at_Γ_in_cm⁻¹": 44, "highest_vibration_at_Γ_without_the_longitudinal_shift_in_cm⁻¹": 588}, "notes_on_the_results": {"notes": ["Optical vibrations at Γ in cm⁻¹, each with the element that has the largest share of its kinetic energy: 44 (56% Ba), 57 (49% Ba), 80 (84% Ba), 81 (72% Ba), 82 (81% Ba), 91 (75% Ba), 100 (93% Ba), 104 (67% Ba), 112 (90% Ba), 113 (57% Ba), 114 (77% Ba), 120 (46% Cu), 122 (61% O), 129 (46% Ba), 131 (66% Cu), 133 (73% O), 136 (36% Cu), 141 (44% Ba), 149 (85% O), 164 (66% O), 165 (98% O), 179 (50% Cu), 179 (72% Te), 209 (73% O), 221 (96% O), 224 (50% O), 232 (97% O), 234 (50% Cu), 244 (54% Cu), 272 (85% O), 281 (64% O), 282 (76% O), 301 (87% O), 310 (87% O), 320 (78% O), 339 (99% O), 340 (66% O), 341 (99% O), 346 (77% O), 350 (71% O), 353 (100% O), 363 (100% O), 388 (99% O), 398 (82% O), 421 (96% O), 469 (97% O), 475 (94% O), 487 (100% O), 495 (100% O), 499 (89% O), 501 (86% O), 516 (100% O), 528 (95% O), 561 (91% O), 577 (100% O), 579 (86% O), 588 (98% O). In a polar crystal these are the transverse frequencies.", "Each element's frequency in cm⁻¹, if one of its atoms moved in every primitive cell, all in step, with the other atoms held, as a root mean square over sites and directions: Ba 104, Cu 196, Te 259 and O 375. The root mean square of all the frequencies at Γ, with the three acoustic ones as zero, is 311 cm⁻¹."]}, "run_times": {"this_calculation": ["VASP, vdW-DF2 forces in one displaced cell for Γ phonons, 66 runs (40 atoms, 72 k-points, spin-polarised): 50 min to 3.3 h each on 16 vCPUs, summing to 79 h."]}}